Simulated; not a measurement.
{"formula": "NaW2O2Br6", "space_group": "Imm2", "property": "electric field gradients and quadrupole couplings", "method": {"name": "r²SCAN+U+rVV10 (U = 3 eV on W)", "program": "dft", "known_error": "In our tests on 74 crystals, none a known magnet or with a U, 83 quadrupole couplings lay typically 10% from the measured ones, but small ones can be far off, and in four salts with nearly degenerate d orbitals Fe's Mössbauer splittings were mostly 1.6 to 3 times too large."}, "notes": ["The gradients are for atoms at rest. Vzz is the tensor's principal value of largest size. A coupling is the size of eQVzz/h, for the isotope's tabulated quadrupole moment Q (Stone, IAEA, INDC(NDS)-0833, 2021). A site's number counts its element's sites in the structure's order.", "Spin–orbit coupling is left out, which can move the gradients at and beside W. In our tests it moved some heavy elements' by next to nothing, and Bi's in Bi₂Se₃ by over half.", "We haven't compared a gradient at W1 and W2 with measurement, so the known error doesn't cover it.", "The gradients are those of the magnetic state, whose order, uneven filling of the orbitals or slight distortion can give a site a gradient or an asymmetry that the structure's symmetry forbids. Where it makes a site's atoms differ, the largest is given. An NQR line leaves out the hyperfine field of that order, which would split it.", "The remaining notes are on the crystal's structure and ground state.", "The magnetic orders were compared without spin–orbit coupling, which is strong on W, and can change which is lowest.", "r²SCAN+U+rVV10 can choose the wrong magnetic order, or give one to a crystal that really has none.", "A U can give moments to a compound with one d electron that really has none, as it does the metal SrVO₃, and VO₂, whose ions really pair.", "With a U, an order of the d orbitals can distort a crystal far more than it really does."], "caution": "Some of these results are doubtful; see the notes after them.", "values": {"sites": {"Na": {"Vzz_1e21_V_per_m2": -0.08, "asymmetry": 0.87, "isotope": "23Na", "quadrupole_coupling_size_MHz": 0.213, "highest_NQR_line_MHz": 0.119}, "W1": {"Vzz_1e21_V_per_m2": -49.2, "asymmetry": 0.39}, "W2": {"Vzz_1e21_V_per_m2": -56.1, "asymmetry": 0.16}, "O1": {"Vzz_1e21_V_per_m2": -0.68, "asymmetry": 0.16, "isotope": "17O", "quadrupole_coupling_size_MHz": 0.419, "highest_NQR_line_MHz": 0.125}, "O2": {"Vzz_1e21_V_per_m2": null}, "Br1": {"Vzz_1e21_V_per_m2": -28.6, "asymmetry": 0.33, "Vzz_axis": "along a", "isotope": "79Br", "quadrupole_coupling_size_MHz": 213, "highest_NQR_line_MHz": 109}, "Br2": {"Vzz_1e21_V_per_m2": 30.1, "asymmetry": 0.07, "Vzz_axis": "towards a neighbouring W", "isotope": "79Br", "quadrupole_coupling_size_MHz": 225, "highest_NQR_line_MHz": 113}, "Br3": {"Vzz_1e21_V_per_m2": 29.8, "asymmetry": 0.12, "Vzz_axis": "towards a neighbouring W", "isotope": "79Br", "quadrupole_coupling_size_MHz": 223, "highest_NQR_line_MHz": 112}}}, "structure": {"cell": {"a": 3.779, "b": 12.744, "c": 11.083}, "sites": [["Na", "2a", 0, 0, 0], ["W", "2b", 0, 0.5, 0.1702], ["W", "2b", 0, 0.5, 0.8204], ["O", "2a", 0, 0, 0.3241], ["O", "2a", 0, 0, 0.6606], ["Br", "4d", 0, 0.3594, 0.995], ["Br", "4d", 0, 0.3601, 0.6588], ["Br", "4d", 0, 0.3616, 0.3313]], "relaxed_in": "r²SCAN+U+rVV10 (U = 3 eV on W)", "starting_structure": "a calculated one from the Materials Project"}, "ground_state": {"method": "r²SCAN+U+rVV10", "program": "dft", "energy_above_hull_meV_per_atom": 16, "magnetic_order": "antiferromagnetic"}, "notes_on_the_results": {"notes": ["In 10²¹ V/m², Vzz comes out as +0.44 (asymmetry 0.72) at O2. That isn't given as a value, since it changes much with the k-points.", "By Löwdin's projections, Br1's p orbital along the axis of Vzz holds 1.91 electrons, and the two across it 1.69 each on average; Br2's p orbital along the axis of Vzz holds 1.62 electrons, and the two across it 1.90 each on average; Br3's p orbital along the axis of Vzz holds 1.61 electrons, and the two across it 1.89 each on average. These counts move charge from anions to cations, so they compare only between sites with like neighbours, and to about 0.03 electron. In our tests such counts followed large changes of a gradient, but not always those of about 10%.", "At Na, W1, W2 and O1, a coarser mesh of k-points may change the gradient by up to a quarter, or by 0.04 × 10²¹ V/m² where it is small.", "Where the asymmetry is near 1, Vzz's sign and axis say little.", "The remaining notes are on the crystal's structure and ground state.", "The crystal's relaxation began in space group Immm with 11 atoms in the primitive cell, and didn't keep that symmetry.", "The electrons with a U may settle in several states, and this is the lowest that a search found in this cell.", "The ground state's Fermi level lies about 0.8 eV above a gap of about 0.6 eV, with 2 electrons between them for every 22 atoms.", "The crystal comes out as a metal with its U, which suits insulators: a U favours moments, and an order of charges or orbitals that would open a gap can be missed."]}, "run_times": {"this_property": ["r²SCAN+U+rVV10 single point with electric field gradients, 2 runs (22 atoms, spin-polarised): 1.7 min (180 k-points) and 3.4 min (400 k-points) on 16 vCPUs (AMD EPYC).", "r²SCAN+U+rVV10 single point (22 atoms, 180 k-points, spin-polarised): 2.0 min on 16 vCPUs (AMD EPYC).", "Together these used 1.9 vCPU-hours."]}}